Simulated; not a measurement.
{"formula": "Y2Hf2O5Se2", "space_group": "I4/mmm", "property": "large polarons", "method": {"name": "r²SCAN, by Fröhlich's model and Feynman's solution of it, from the band masses, the Born charges and the vibrations at Γ", "program": "dft", "known_error": "In our tests on six simple semiconductors and halides, the electrons' coupling lay within 20% of the value that follows from measurements in five (listed by Devreese, arXiv:cond-mat/0004497) and was half of it in CuCl (whose measured phonon we took from memory), and holes, edges of d or f bands and compounds of Pb, Bi or Po weren't tested."}, "notes": ["Spin–orbit coupling is left out. Where an edge is made of the levels of Hf or Se, other than s levels, it can change that carrier's mass severalfold, and the other values change with the mass.", "Masses are in electron masses, at the polar phonons' energy from each band edge, and α is the Fröhlich coupling. The model leaves out short-range forces, which can trap a carrier whatever its α.", "The remaining notes are on the crystal's structure and ground state.", "The gap in r²SCAN is typically 20 to 30% too narrow, by our tests.", "With spin–orbit coupling a gap in r²SCAN is usually too narrow, so it needn't be nearer the real one than the gap without."], "values": {"electron_frohlich_coupling": 1.92, "electron_polaron_binding_meV": 112, "electron_polaron_mass_m_e": 1.2, "hole_frohlich_coupling": null, "hole_polaron_binding_meV": null, "hole_polaron_mass_m_e": null, "mean_longitudinal_polar_phonon_meV": 56}, "structure": {"cell": {"a": 3.944, "c": 24.362}, "sites": [["Y", "4e", 0, 0, 0.3343], ["Hf", "4e", 0, 0, 0.0796], ["O", "2a", 0, 0, 0], ["O", "8g", 0, 0.5, 0.1031], ["Se", "4e", 0, 0, 0.2065]], "relaxed_in": "r²SCAN", "starting_structure": "a calculated one, made by putting other elements into a structure from the Materials Project or the Crystallography Open Database and relaxing it with the learned potential PET-OMat"}, "ground_state": {"method": "r²SCAN", "program": "dft", "energy_above_hull_meV_per_atom": 35, "magnetic_order": "none"}, "notes_on_the_results": {"notes": ["ε∞ is 5.24 and ε₀ is 15.5, and 1/ε∞ − 1/ε₀, as a mean over directions, is 0.126. The longitudinal polar modes that screen most lie between 27 and 112 meV. One mean stands for them only roughly.", "Electrons, at Γ: the conductivity mass is 0.72, and α uses ⟨√m⟩² = 0.90. Summed over the polar modes, α is 1.92, and with a mean phonon of 57 meV the length √(ħ/2mω) is 8.6 Å. The polaron is bound by 112 meV, and its mass is 1.2. With the band's anisotropy, the coupling adds to the polaron's mass, to first order, as α = 2.61 would in a round band. By direction and band, the masses run from about 0.44 to 12 or more, so one mass stands for them only roughly. The band is no ellipsoid, and by a rough estimate its warping could change the polaron's mass by a tenth to a fifth.", "Holes, at Γ: by our interpolation, one of their bands is flat, or curves the other way, in some direction, so no mass is given, and the model isn't applied.", "Each band within 0.12 eV of an edge is calculated out to 0.4 Å⁻¹ from it, and interpolated smoothly between the calculated directions. The conductivity mass is from the carriers' mean squared speed in those bands, by Boltzmann's weights. Their kT is set to two fifths of the phonons' energy, so that a parabolic band's current would be carried at that energy.", "For the coupling and the range of masses, a band is taken as a parabola in each direction, which understates α and the polaron's mass where it flattens further out. Where it doesn't reach the phonons' energy, the parabola is fitted where it comes nearest to that, and is rough. In the coupling, a split-off band counts by its Boltzmann factor at 300 K, or is left out if it's over 0.04 eV away and flat in some direction. A polaron's mass is the conductivity mass times the factor that Feynman's whole solution gives for the ellipsoid that best fits its band."]}, "run_times": {"this_property": ["r²SCAN DFPT Γ-point phonons, permittivity and Born charges with their ground state (11 atoms, 100 k-points, further k-points of its own for the field's response): 35 s on 16 vCPUs (AMD EPYC).", "r²SCAN single point with band energies (11 atoms, 49 k-points, bands at 49 k-points): 15 s on 4 vCPUs (AMD EPYC).", "r²SCAN single point with band energies (11 atoms, 49 k-points, bands at 169 k-points): 43 s on 4 vCPUs (Intel Xeon).", "Together these used 13 vCPU-minutes."]}}